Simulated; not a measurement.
{"formula": "MgAg2In", "space_group": "P4/mmm", "property": "Bader charges", "method": {"name": "r²SCAN, with Bader's analysis of the density", "program": "our DFT code", "known_error": "In our tests on over 100 crystals, our DFT code's and VASP's mean charges of an element differed by 0.01 e in the median, and by about 0.3 e at most, in perchlorates, where our DFT code's match a calculation with all the electrons."}, "notes": ["A Bader charge is not an oxidation state: in a salt it's usually smaller, and in an alloy it also counts how the atoms share the space.", "Our own script averages the atoms' charges, and gives any maximum of the density on a bond between two like atoms of a non-metal or metalloid to those atoms.", "Electrons between the atoms, as in an electride, count as an atom's unless the density has a maximum there."], "values": {"mean_charges_e": {"Mg": 1.58, "Ag": -0.85, "In": 0.12}, "mean_basin_volumes_Å3": {"Mg": 6.2, "Ag": 24.2, "In": 21.4}}, "structure": {"cell": {"a": 3.428, "c": 6.472}, "sites": [["Mg", "1a", 0, 0, 0], ["Ag", "2h", 0.5, 0.5, 0.233], ["In", "1b", 0, 0, 0.5]], "relaxed_in": "r²SCAN", "starting_structure": "a calculated one from the Alexandria database"}, "ground_state": {"method": "r²SCAN", "program": "our DFT code", "energy_above_hull_meV_per_atom": 30, "magnetic_order": "none"}, "notes_on_the_results": {"notes": ["The remaining notes are on the crystal's structure and ground state.", "The crystal's relaxation began in space group P2/m with 4 atoms in the primitive cell, and ended within 0.03 Å of the higher symmetry of space group P4/mmm.", "The crystal lies 30 meV per atom above another structure of this formula, one from the Materials Project in space group Fm-3m."]}, "run_times": {"this_property": ["Our DFT code, r²SCAN single point with Bader charges (4 atoms, 2,744 k-points): 17 s on 4 vCPUs (AMD EPYC)."]}}